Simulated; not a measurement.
{"formula": "Pd8In2S", "space_group": "Immm", "property": "band gap", "method": {"name": "HSE06, without phonons or spin–orbit coupling, but for the values that name the coupling", "program": "dft", "known_error": "In our tests HSE06 closed several narrow gaps, of up to 0.3 eV, and an optical one of 0.75 eV. A zero can also be false where the real crystal has a lower symmetry."}, "notes": ["The calculation keeps the crystal's symmetry, so it could miss a gap that needs orbitals or charges to order, or atoms to pair."], "structure": {"cell": {"a": 4.571, "b": 5.681, "c": 13.551}, "sites": [["Pd", "4g", 0, 0.2469, 0], ["Pd", "4i", 0, 0, 0.1909], ["Pd", "8l", 0, 0.2435, 0.3695], ["In", "4j", 0.5, 0, 0.3155], ["S", "2b", 0, 0.5, 0.5]], "relaxed_in": "r²SCAN", "starting_structure": "a calculated one from the Alexandria database"}, "values": {"band_gap_eV": 0.0, "band_gap_with_spin_orbit_eV": 0.0}, "ground_state": {"method": "r²SCAN", "program": "dft", "energy_above_hull_meV_per_atom": 49, "band_gap_eV": 0.0, "magnetic_order": "none"}, "notes_on_the_results": {"notes": ["When HSE06 is made self-consistent with spin–orbit coupling, there is still no gap.", "The remaining notes are on the crystal's structure and ground state.", "Another structure of this formula, one built by analogy with a form of Pd₈In₂Se, in space group P4/mmm, lies 44 meV per atom below the crystal."]}, "run_times": {"this_property": ["HSE06 single point with band energies (11 atoms, 100 k-points, bands at 10 k-points): 43 s on 16 vCPUs (Intel Xeon).", "HSE06 single point (11 atoms, 100 k-points): 31 s on 16 vCPUs (Intel Xeon).", "r²SCAN+SOC single point with band energies (11 atoms, 144 k-points, with a search for the band edges over many further k-points): 50 s on 16 vCPUs (Intel Xeon).", "HSE06+SOC single point with band energies (11 atoms, 100 k-points, bands at 3 k-points): 4.2 min on 32 vCPUs (Intel Xeon).", "Together these used 2.8 vCPU-hours."]}}